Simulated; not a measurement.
{"formula": "Ti4RhN2", "space_group": "Cmcm", "property": "optical response and colour of a metal", "method": {"name": "r²SCAN", "program": "dft", "known_error": "In our tests on 21 metals, its reflectance near 633 nm missed the measured one by 4 percentage points in the median, but by 19 to 28 in copper, TiN and AuAl₂, and in an earlier test by 38 in VN."}, "notes": ["The spectrum is that of independent particles, without local fields or spin–orbit coupling. The free electrons' damping isn't calculated, but taken as 0.1 eV. The transitions between bands are smeared by 0.1 eV, and their lifetimes, which would smooth peaks and dips, are left out.", "A reflectance is a flat surface's at normal incidence, and the colour is that of its mirror reflection in daylight. They and ε are means over polarisations. The film is free-standing and has that mean ε, and the sunlight is AM1.5G. The sphere is far smaller than the wavelength, and a value for a range is a mean over photon energy.", "The lowest plasmon is taken as the first energy at which ε₁ rises through zero with an ε₂ under 2, or under 5 if that zero is sharp. The strongest peak of energy loss can lie far higher. Over 8 eV ε₁ often grazes zero, so the plasmon can be many eV wide, and another zero could have counted. Its energy hasn't been tested against measurement."], "values": {"unscreened_plasma_energy_of_free_electrons_eV": 3.16, "least_unscreened_plasma_energy_over_polarisations_eV": 2.03, "polarisation_of_plasmon_and_onset": "along a", "lowest_plasmon_eV": 11.74, "interband_onset_eV": null, "reflectance_percent": {"450 nm": 47, "550 nm": 51, "633 nm": 58, "650 nm": 58}, "permittivity_at_633_nm": {"ε1": -3.5, "ε2": 20}, "interband_ε2": {"0.5 eV": 60, "0.75 eV": 47, "1 eV": 34, "1.25 eV": 39, "1.5 eV": 32, "2 eV": 19, "3 eV": 14, "5 eV": 10}, "plasmonic_quality_−ε1/ε2_at_633_nm": 0.17, "colour_CIELAB": {"L*": 77, "a*": 3, "b*": 5, "C*": 6}, "sunlight_absorbed_by_an_opaque_piece_percent": 42, "daylight_through_a_10_nm_film_percent": 26, "width_of_hyperbolic_range_eV": 0.0, "absorption_of_a_small_sphere_in_water_um2_per_um3": {"400 to 700 nm": 15, "700 to 1350 nm": 4.0}, "mean_interband_ε2_from_800_to_2500_nm": 41}, "structure": {"cell": {"a": 3.017, "b": 10.379, "c": 10.971}, "sites": [["Ti", "4a", 0, 0, 0], ["Ti", "4c", 0, 0.4176, 0.25], ["Ti", "8f", 0, 0.2632, 0.6054], ["Rh", "4c", 0, 0.1072, 0.25], ["N", "8f", 0, 0.3662, 0.0589]], "relaxed_in": "r²SCAN", "starting_structure": "a calculated one from the Alexandria database"}, "ground_state": {"method": "r²SCAN", "program": "dft", "energy_above_hull_meV_per_atom": 31, "magnetic_order": "none"}, "notes_on_the_results": {"notes": ["The free electrons' plasma energy is 3.16 eV (3.8 along a, 3.3 along b and 2.0 along c). The plasmon is given for light polarised along a, where the crystal conducts best. That polarisation's ε₁ first rises through zero at 1.05 eV, but with an ε₂ of 33 that is too damped to count as a plasmon. The lowest zero that is sharp, or has little loss, is the plasmon at 11.74 eV.", "For light polarised along a, the ε₂ of the transitions between bands is already over 1 at 0.3 eV, the lowest energy that is looked at, so no onset is given. A clear window, in which it stays under 1 just above the plasmon, is looked for only where the plasmon lies under 5 eV.", "At 633 nm, depending on the polarisation, it reflects 60% along a, 55% along b and 58% along c, a contrast of 5 points.", "The absorption of a small sphere of it in water has no strong, clear peak between 0.5 and 5 eV, but rises to 48 μm² per μm³ by 5 eV. The sphere's plasmon needs ε₁ near −3.5 and a small ε₂.", "From 3.12 eV to 4.35 eV, ε₁ is negative for one polarisation and positive for another, and that is the widest of several such stretches. But to count as hyperbolic it has to be larger in size than ε₂ in both, and no such range is 0.05 eV wide. Within that stretch it comes nearest at 3.51 eV, where ε is −2.8 + 15i along a, −0.61 + 13i along b and 2.5 + 14i along c."]}, "run_times": {"this_property": ["r²SCAN single point with independent-particle optics (14 atoms, 384 k-points, 192-point k-mesh for the optics, 183 bands, k·p interpolation between the k-points): 3.7 min on 4 vCPUs (AMD EPYC)."]}}